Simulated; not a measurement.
{"formula": "Lu15ScO24", "space_group": "C2", "property": "refractive index and optical absorption", "method": {"name": "r²SCAN by independent particles, moved to HSE06's gap, without excitons, local fields, phonons or spin–orbit coupling", "program": "dft", "known_error": "In our tests on 54 crystals with direct gaps over 1.2 eV, it missed the refractive index measured below the gap by 3% on average, while Abbe numbers were about a quarter too high, and absorption near the edge was often only half the measured."}, "notes": ["r²SCAN puts lutetium's filled 4f level too high, so it may form the valence top here or mix into it, where a real crystal's doesn't.", "The remaining notes are on the crystal's structure and ground state.", "The gap in r²SCAN is typically 20 to 30% too narrow, by our tests."], "structure": {"cell": {"a": 14.585, "b": 10.322, "c": 10.327, "beta": 134.9}, "sites": [["Lu", "2a", 0, -0.0006, 0], ["Lu", "2a", 0, 0.5, 0], ["Lu", "2b", 0, 0.0658, 0.5], ["Lu", "4c", 0.0004, 0.7814, 0.7491], ["Lu", "4c", 0.0014, 0.2846, 0.75], ["Lu", "4c", 0.2157, 0.5337, 0.4672], ["Lu", "4c", 0.2178, 0.0324, 0.9685], ["Lu", "4c", 0.2488, 0.2844, 0.7155], ["Lu", "4c", 0.249, 0.7815, 0.781], ["Sc", "2b", 0, 0.5666, 0.5], ["O", "4c", 0.0938, 0.4173, 0.4893], ["O", "4c", 0.0978, 0.1533, 0.9892], ["O", "4c", 0.0979, 0.6531, 0.2063], ["O", "4c", 0.0978, 0.9123, 0.706], ["O", "4c", 0.1269, 0.6364, 0.7748], ["O", "4c", 0.1298, 0.1429, 0.4767], ["O", "4c", 0.1302, 0.4245, 0.9788], ["O", "4c", 0.1303, 0.9246, 0.2834], ["O", "4c", 0.1376, 0.6837, 0.5202], ["O", "4c", 0.1416, 0.8794, 0.0211], ["O", "4c", 0.1427, 0.1847, 0.7629], ["O", "4c", 0.1426, 0.3797, 0.2645]], "relaxed_in": "r²SCAN", "starting_structure": "a guess, made by putting other elements into another crystal's structure, and relaxing or resizing it with learned potentials"}, "values": {"refractive_index_at_long_wavelengths": 1.93, "electronic_permittivity": 3.74, "refractive_index_at_589_nm": 1.96, "birefringence_at_long_wavelengths": 0.003, "birefringence_at_589_nm": 0.003, "abbe_number": 48, "onset_of_direct_absorption_at_1_per_μm_eV": 5.47, "onset_above_band_gap_eV": 0.05, "onset_of_direct_absorption_at_10_per_μm_eV": 6.53, "direct_absorption_at_589_nm_per_μm": 0, "efficiency_of_an_ideal_solar_cell_0.5_μm_thick_by_direct_absorption_percent": 0.0}, "ground_state": {"method": "r²SCAN", "program": "dft", "energy_above_hull_meV_per_atom": 4, "magnetic_order": "none"}, "notes_on_the_results": {"notes": ["Every transition is moved up by 1.26 eV, which makes the least direct gap 5.42 eV, as in HSE06. That is also its band gap.", "The transition across r²SCAN's least direct gap, at Γ, is allowed: its Kane energy 2|p|²/m is 2.76 eV, as a mean over polarisations. That is summed over the 3 transitions within about 0.03 eV of the lowest.", "The polarisations' onsets lie close together: their spread, from where one reaches 1 per μm to where all do, is 0.02 eV.", "Up to 12 eV, the mean ε₂, smoothed, has a peak of 4.7 at 9.3 eV.", "The onsets share the error of HSE06's gap. In our tests on crystals other than halides to which it gave 4 to 6 eV, HSE06 missed 14 measured band gaps by 0.4 eV on average, nearly always too narrow, and 28 edges of absorption by as much, either way."]}, "run_times": {"this_property": ["HSE06 single point with band energies (40 atoms, 16 k-points, bands at 3 k-points): 1.8 min on 32 vCPUs (AMD EPYC).", "r²SCAN single point with independent-particle optics, 2 runs (40 atoms, 32 k-points): 81 s (1 k-point for the optics, 149 empty bands) and 39 min (198 empty bands) on 16 vCPUs (AMD EPYC).", "Together these used 12 vCPU-hours."]}}